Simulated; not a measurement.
{"formula": "KZnBr3·2H2O", "space_group": "P2_1/c", "property": "dielectric response", "method": {"name": "r²SCAN perturbation theory, at 0 K", "program": "dft"}, "notes": ["Harmonic stretches of bonds to H lie several per cent above the real ones.", "Any group that turns in the real crystal, and would add to the static permittivity, is held here in one orientation.", "The indices and the reflectance, at normal incidence, hold well below the gap and above the vibrations, and the polarisability is by Clausius and Mossotti's relation. A single permittivity is a mean over directions, and the single index and the reflectance follow from the mean electronic permittivity. The principal indices are listed lowest first, and the birefringence is their spread.", "Tensors have x along a and y in the plane of a and b, and a Born tensor is that of the atom at its site's listed position, with a row for each direction of the field. An element's sites are numbered in the structure's order.", "The listed frequencies are harmonic, at Γ and transverse, with each degenerate set given once. Stability away from Γ wasn't calculated.", "The remaining notes are on the crystal's structure and ground state.", "The gap in r²SCAN is typically 20 to 30% too narrow, by our tests."], "caution": "Some of these results are doubtful; see the notes after them.", "values": {"static_permittivity": 6.68, "electronic_permittivity": 2.71, "ionic_permittivity": 3.98, "refractive_index": 1.65, "principal_refractive_indices": [1.623, 1.636, 1.676], "birefringence": 0.053, "reflectance_below_the_gap": 0.059, "electronic_polarisability_Å3_per_formula_unit": 17.7, "static_permittivity_tensor": [[7.99, 0, 1.52], [0, 5.75, 0], [1.52, 0, 6.3]], "electronic_permittivity_tensor": [[2.71, 0, 0.09], [0, 2.68, 0], [0.09, 0, 2.73]], "born_charges_e": [{"site": "K", "mean": 1.2, "tensor": [[1.18, 0.01, -0.04], [0, 1.23, -0.03], [-0.01, -0.04, 1.18]]}, {"site": "Zn", "mean": 1.85, "tensor": [[1.89, -0.08, 0.09], [-0.2, 1.8, 0.18], [0.09, 0.1, 1.87]]}, {"site": "O1", "mean": -1.05, "tensor": [[-1.17, -0.05, -0.11], [-0.11, -0.94, -0.18], [-0.12, -0.11, -1.04]]}, {"site": "O2", "mean": -1.29, "tensor": [[-1.13, 0.32, 0.04], [0.35, -1.4, 0.14], [0.05, 0.03, -1.34]]}, {"site": "H1", "mean": 0.51, "tensor": [[0.74, -0.01, 0.03], [0.07, 0.35, 0], [0.06, 0.01, 0.45]]}, {"site": "H2", "mean": 0.49, "tensor": [[0.59, -0.08, 0.05], [-0.09, 0.4, -0.02], [0.02, -0.02, 0.48]]}, {"site": "H3", "mean": 0.74, "tensor": [[0.57, -0.26, 0.32], [-0.34, 0.92, -0.52], [0.28, -0.31, 0.71]]}, {"site": "H4", "mean": 0.56, "tensor": [[0.41, 0.07, 0], [0.03, 0.43, -0.11], [0.01, -0.11, 0.83]]}, {"site": "Br1", "mean": -0.99, "tensor": [[-1.29, 0.13, -0.23], [0.18, -0.81, 0.03], [-0.25, 0.08, -0.88]]}, {"site": "Br2", "mean": -0.98, "tensor": [[-0.85, 0.02, -0.16], [-0.01, -0.8, 0.15], [-0.16, 0.1, -1.3]]}, {"site": "Br3", "mean": -1.03, "tensor": [[-0.96, 0.23, 0.02], [0.26, -1.18, -0.25], [0.01, -0.23, -0.96]]}], "infrared_active_frequencies_cm-1": [22, 38, 42, 43, 45, 49, 53, 53, 53, 65, 67, 76, 79, 82, 86, 87, 89, 93, 97, 99, 102, 105, 109, 120, 128, 174, 179, 184, 186, 189, 191, 216, 223, 230, 230, 253, 256, 305, 316, 380, 383, 393, 428, 489, 492, 534, 591, 722, 732, 925, 931, 1608, 1614, 1638, 1641, 3098, 3101, 3657, 3662, 3674, 3678, 3740, 3740], "permittivity_that_each_adds": [0.07, 0.0, 0.2, 0.09, 0.06, 0.11, 0.03, 0.0, 0.01, 0.11, 0.0, 0.07, 0.03, 0.02, 0.75, 0.0, 0.43, 0.08, 0.05, 0.04, 0.64, 0.02, 0.0, 0.0, 0.02, 0.01, 0.06, 0.02, 0.02, 0.02, 0.01, 0.08, 0.13, 0.0, 0.15, 0.03, 0.04, 0.14, 0.0, 0.01, 0.0, 0.0, 0.11, 0.16, 0.0, 0.05, 0.0, 0.04, 0.0, 0.02, 0.01, 0.0, 0.0, 0.0, 0.01, 0.01, 0.01, 0.0, 0.0, 0.0, 0.0, 0.0, 0.0], "other_optical_frequencies_cm-1": [30, 34, 35, 36, 39, 46, 48, 51, 54, 54, 57, 57, 66, 73, 77, 79, 80, 88, 92, 95, 95, 96, 104, 105, 108, 109, 115, 119, 175, 178, 186, 187, 187, 191, 212, 216, 229, 231, 254, 264, 308, 314, 382, 385, 388, 414, 488, 490, 538, 553, 727, 743, 925, 938, 1608, 1612, 1639, 1639, 3096, 3119, 3656, 3660, 3676, 3676, 3740, 3740], "highest_polar_longitudinal_frequency_cm-1": 3746}, "structure": {"cell": {"a": 6.663, "b": 12.352, "c": 11.109, "beta": 116.49}, "sites": [["K", "4e", 0.2322, 0.1708, 0.4955], ["Zn", "4e", 0.502, 0.0743, 0.2422], ["O", "4e", 0.0777, 0.6855, 0.6813], ["O", "4e", 0.4009, 0.6879, 0.3531], ["H", "4e", -0.0018, 0.6383, 0.7149], ["H", "4e", 0.1457, 0.6373, 0.6411], ["H", "4e", 0.2739, 0.7353, 0.2936], ["H", "4e", 0.3632, 0.6584, 0.4215], ["Br", "4e", 0.1139, 0.107, 0.1698], ["Br", "4e", 0.2719, 0.6029, 0.0228], ["Br", "4e", 0.4266, 0.0996, 0.8267]], "relaxed_in": "r²SCAN", "starting_structure": "a calculated one from the Materials Project"}, "ground_state": {"method": "r²SCAN", "program": "dft", "energy_above_hull_meV_per_atom": 0, "magnetic_order": "none"}, "notes_on_the_results": {"notes": ["Of the 3.98 that the ions add to the mean permittivity, 0.75 comes from the vibration at 86 cm⁻¹ (kinetic energy 41% K, 32% Br and 20% O), 0.64 from that at 102 cm⁻¹ (38% O, 24% K, 19% Br and 19% H) and 0.43 from that at 89 cm⁻¹ (45% Br and 44% K). The lowest vibration that adds 0.1 or more is at 42 cm⁻¹ (68% Br and 12% K), and adds 0.20. The polar vibrations' mean frequency, weighted by what each adds and taken over inverse squares, is 84 cm⁻¹. That leaves out those under 42 cm⁻¹, which together add only 0.07.", "The lowest optical vibration's kinetic energy is 55% Br, 16% K, 13% Zn and 10% O, and the highest one's 93% H.", "The lowest vibration at Γ, at 22 cm⁻¹, is too near zero to tell whether the crystal would distort.", "The structure's symmetry forbids piezoelectricity."], "on_the_method": {"known_error": "In our tests against measurements, in r²SCAN, electronic permittivities of main-group and closed-shell compounds were typically 4% too high (65 crystals), and static ones under 20 were 4% off (85, mostly measured at room temperature), but no tested crystal was molecular or hydrogen-bonded."}}, "run_times": {"this_property": ["r²SCAN DFPT Γ-point phonons, permittivity and Born charges with their ground state (44 atoms, 12 k-points, further k-points of its own for the field's response): 3.1 min on 16 vCPUs (Intel Xeon)."]}}